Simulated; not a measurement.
{"formula": "CaAg2MnBr6", "space_group": "R-3", "property": "refractive index and optical absorption", "method": {"name": "r²SCAN+U+rVV10 by independent particles, moved to HSE06's gap, without excitons, local fields, phonons or spin–orbit coupling", "program": "dft", "known_error": "We have no test on magnets, and in our tests on 54 other crystals with direct gaps over 1.2 eV, it missed the refractive index measured below the gap by 3% on average."}, "notes": ["In a magnet one shift for all transitions is crude, and those within an ion's own shell, which colour many such crystals, are missing.", "The onsets share the error of HSE06's gap. We have no test on such salts of divalent manganese, and in our tests on ten ionic halides without moments, to which it gave 4 to 6 eV, HSE06 was 1.1 to 2.6 eV narrower than the measured band gap.", "The remaining notes are on the crystal's structure and ground state.", "In our tests on five chlorides and bromides, the gap in r²SCAN with a U was up to 1.5 eV too narrow.", "r²SCAN+U+rVV10 can choose the wrong magnetic order, or give one to a crystal that really has none."], "caution": "The crystal's structure or ground state is in some doubt; see the notes after the results.", "values": {"refractive_index_at_long_wavelengths": 1.96, "electronic_permittivity": 3.83, "refractive_index_at_589_nm": 2.0, "refractive_index_at_589_nm_by_polarisation": {"across c": 2.01, "along c": 1.99}, "birefringence_at_long_wavelengths": 0.021, "birefringence_at_589_nm": 0.024, "abbe_number": 28, "onset_of_direct_absorption_at_1_per_μm_eV": 4.56, "onset_above_band_gap_eV": 0.52, "onset_of_direct_absorption_at_10_per_μm_eV": 5.17, "direct_absorption_at_589_nm_per_μm": 0, "efficiency_of_an_ideal_solar_cell_0.5_μm_thick_by_direct_absorption_percent": 0.0}, "structure": {"cell": {"a": 6.983, "c": 19.555}, "sites": [["Ag", "6c", 0, 0, 0.1811], ["Ca", "3a", 0, 0, 0], ["Mn", "3b", 0, 0, 0.5], ["Br", "18f", 0.0129, 0.3593, 0.247]], "relaxed_in": "r²SCAN+U+rVV10 (U = 1.7 eV on Mn)", "starting_structure": "a calculated one from the Alexandria database"}, "ground_state": {"method": "r²SCAN+U+rVV10", "program": "dft", "energy_above_hull_meV_per_atom": 33, "magnetic_order": "antiferromagnetic", "kind_of_order_is_decided_in_this_method": false}, "notes_on_the_results": {"notes": ["Every transition is moved up by 0.80 eV, which makes the least direct gap 4.13 eV, as in HSE06. The band gap in HSE06 is 4.04 eV, and without phonons nothing is absorbed between the two.", "The transition across r²SCAN+U+rVV10's least direct gap is forbidden or nearly so: its Kane energy 2|p|²/m is under 0.01 eV. The first transition at that point whose mean Kane energy is 1 eV or more lies 0.91 eV higher.", "Direct absorption that is under 1 per μm, but can still matter in a thick piece, begins at the least direct gap of 4.13 eV.", "Some polarisation reaches 1 per μm at 4.48 eV, and at 4.67 eV all of them do, a spread of 0.19 eV. By axis, it is first reached at 4.48 eV across c and 4.66 eV along c.", "Up to 11 eV, the mean ε₂, smoothed by 0.1 eV, has a peak of 5.8 at 7.7 eV.", "The remaining notes are on the crystal's structure and ground state.", "The magnetic order is undecided, since the lowest states are too close to rank with confidence.", "The gap depends on the order: in r²SCAN+U+rVV10 and on the same k-points, another state, with a net moment of 5.0 μB per formula unit, has a gap that is 0.12 eV narrower."]}, "run_times": {"this_property": ["HSE06 single point with band energies (20 atoms, 12 k-points, bands at 8 k-points, spin-polarised): 2.7 min on 16 vCPUs (Intel Xeon).", "r²SCAN+U+rVV10 single point with independent-particle optics (20 atoms, 100 k-points, 223 bands, k·p interpolation between the k-points, spin-polarised): 4.0 min on 16 vCPUs (Intel Xeon).", "r²SCAN+U+rVV10 single point with independent-particle optics (20 atoms, 100 k-points, 1 k-point for the optics, 62 empty bands, spin-polarised): 1.8 min on 16 vCPUs (Intel Xeon).", "Together these used 2.3 vCPU-hours."]}}